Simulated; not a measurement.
{"formula": "ScZr4Se8", "space_group": "R-3m", "property": "plasma frequency and Fermi velocity", "method": {"name": "r²SCAN", "program": "The DFT code and BoltzTraP2 26.3.1", "known_error": "In our tests on 28 metals, its plasma frequencies missed the measured ones by 13% in the median and were mostly too high, most of all in the magnets Fe and FeSn, at 1.7 and 2.6 times the measured."}, "notes": ["BoltzTraP2 interpolated the bands from 489 irreducible k-points. The sums over the Fermi surface are at 300 K, without spin–orbit coupling. The plasma frequency is Drude's, unscreened. All electrons are taken to have one mean free path λ, which isn't calculated. Correlations that make electrons heavier are left out."], "values": {"plasma_frequency_eV": 3.4, "rms_fermi_velocity_1e5_m_per_s": 5.44, "resistivity_times_mean_free_path_1e-16_ohm_m2": 24.4, "lowest_plasma_frequency_eV": 2.27, "highest_plasma_frequency_eV": 3.84, "resistivity_times_mean_free_path_along_best_axis_1e-16_ohm_m2": 19.0, "resistivity_times_mean_free_path_along_worst_axis_1e-16_ohm_m2": 55.6}, "structure": {"cell": {"a": 7.531, "c": 19.188}, "sites": [["Sc", "3a", 0, 0, 0], ["Zr", "3b", 0, 0, 0.5], ["Zr", "9d", 0.5, 0, 0.5], ["Se", "6c", 0, 0, 0.2485], ["Se", "18h", 0.1648, 0.8352, 0.5856]], "relaxed_in": "r²SCAN", "starting_structure": "a calculated one from the Alexandria database"}, "ground_state": {"method": "r²SCAN", "program": "dft", "energy_above_hull_meV_per_atom": 2, "magnetic_order": "none"}, "notes_on_the_results": {"notes": ["The plasma frequency is 3.84 eV in the ab plane and 2.27 along c, with a root mean square of 3.40. On their own k-mesh, these sums have 0.36 states per eV and atom at the Fermi level.", "The resistivity times λ is 19.0 × 10⁻¹⁶ Ω m² in the ab plane and 55.6 along c, with a harmonic mean of 24.4."]}, "run_times": {"this_property": ["r²SCAN single point with band energies, 7 runs (13 atoms, 162 k-points): from 10 s (bands at 32 k-points) to 65 s (bands at 320 k-points) on 16 vCPUs (AMD EPYC), summing to 3.8 min.", "BoltzTraP2, band interpolation and Boltzmann transport, 4 runs (13 atoms, 5 bands): from 2 s (32 irreducible k-points) to 6 s (489 irreducible k-points) on 4 vCPUs, summing to 13 s.", "Together these used 61 vCPU-minutes."]}}